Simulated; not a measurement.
{"property": "binding of a point defect to a dislocation", "host": "AlAs", "host_structure": "zinc-blende", "dislocation": "30° Shockley partial", "burgers_vector": "1/6⟨112⟩, 2.32 Å long", "line": "⟨110⟩", "glide_plane": "{111}", "core": "Al core", "form": "glide set, with its core atoms paired along the line", "defect": "C in place of Al", "series": ["Substitutes for Al, and its vacancy, at the 30° Shockley partial (Al core) in AlAs, by defect", "C in place of Al at the dislocations of AlAs, by dislocation"], "definition": "The defect's energy in the perfect crystal less that at its best place found at the core, each over the same cell without it, so that a positive value means attraction. The defect is defined by the atoms added and removed, and may take any shape. The main value has the Fermi level at the middle of each method's own gap, and on each side the charge that HSE06 makes stable there, among those found. The cores' own bands keep their filling. The guest has left its site and is bonded to Al, as when it changes places with a neighbour, both at the core and in the perfect crystal. No start had the guest and that neighbour far apart, which may be lower still.", "cell": "A periodic cell of 576 atoms, 16.1 Å long along the line, has two straight dislocations of opposite sign, joined by a ribbon of intrinsic stacking fault. Each lies 19 Å from the nearest other, and the cell was strained to cancel its mean stress, except along the line. The two cores are chemically unlike, and can carry opposite charges, which shifts each one's electrostatic potential. One dislocation takes the defect.", "method": "Plane-wave PAW DFT in our DFT code, at 0 K, with no vibrations or spin–orbit coupling. Every run has a cutoff of 330 eV (the middle of its fade, and below the program's default for many elements), with our DFT code's larger frozen core for As, and Gaussian smearing of 0.01 eV. r²SCAN relaxed the structures, at its own lattice. The values in HSE06 and a dielectric-dependent r²SCAN hybrid (12.1% exact exchange, which is 1/ε∞ in r²SCAN) are single points on those. Each supercell's energy follows our DFT code's search for lower electronic states, magnetic ones included. The reference is a perfect supercell of 576 atoms with the same length along the line. Forces are under 0.02 eV/Å, at the k-point (¼, ¼, ¼). Charged cells have Kumagai and Oba's correction, with r²SCAN's static permittivity (a mean of 10.3), and the two cells are aligned by the potential at the atoms farthest from the cores. A charge counts only where our own test finds its carriers bound to the defect, and not spread through the cell or along a core. A carrier that only a hybrid's own relaxation would trap is missed.", "search": "At the core the learned potential PET-MAD made 62 relaxations, from unlike sites and from random leaps. At each charge of the main search another learned potential relaxed 42 starts. DFT relaxed 39 structures: the lowest of those and some sites picked for their strain or bonding, and at other charges its own lowest and some with a bond opened, and some in which the guest had changed places with a neighbour, on selected bonds only. The perfect crystal was searched likewise, with 17 in DFT, some from such a change of places.", "known_errors": "This kind of calculation missed its small check against measurements. In Si, r²SCAN binds neutral O 44% and neutral B 90% more strongly than measured, and neutral Au 53% more weakly, though measurements average over sites. A weaker check of sites, mostly against images of nitride alloys, passed with 9 of 10: in eight cases in GaN, AlN and diamond (four from one experiment) r²SCAN puts the solute on the observed side of the core, as its size alone would, and in GaN it picks the dislocation that gathers more Al, but not the one that gathers more Mg. Binding energies in other hosts, and the charge levels, are unchecked. In 15 repeats, a cell with 1.8 times the atoms changed r²SCAN's binding by 0.025 eV (3%) on average, and by up to 0.08 eV (20%) for a charged dopant in GaAs. In 5, a longer line changed it by 0.016 eV (1%) on average. In 29 random cases, two searches from different seeds, one twice as wide and neither with exchanges of atoms, gave main values within 0.05 eV in 25. For a vacancy and an interstitial in SiC they differed by 0.6 and 0.7 eV (19 and 66%). In 6 cases the energy at some charge differed by over 0.1 eV, so the other charges and the levels are less sure. On 67 bindings in 14 semiconductors, r²SCAN in VASP differed by 0.024 eV (2%) on average, and at most by 0.18 eV (43%), for Cu in InP. That leaves out five in which VASP ended in another spin state, and those in which it gave no value. In 58 tests of r²SCAN, PBEsol and RPBE on small cells, these settings gave forces within 0.5% of those at 600 eV with the default cores.", "doubts": ["A charged defect's binding here includes the electrostatic potential of a charged line, which depends on the distance to the other core, and in a real crystal on its screening."], "charge": {"at_the_core": 1, "in_the_perfect_crystal": 0}, "binding_energy_eV": {"r²SCAN": 2.13, "HSE06": 2.27, "dielectric-dependent r²SCAN hybrid": 2.27}, "agreement": "All find attraction. They span 0.14 eV, or 6% of their mean size.", "by_charge": {"+3": {"r²SCAN at the core": "1 As + 3 Al at 2.00–2.07 Å, 0.0 μB, but not stable while the clean core is neutral, so the core itself may hold these carriers", "r²SCAN in the perfect crystal": "not calculated"}, "+2": {"r²SCAN at the core": "1 As + 3 Al at 2.00–2.07 Å, 1.0 μB, but not stable while the clean core is neutral, so the core itself may hold these carriers", "r²SCAN in the perfect crystal": "not calculated"}, "+1": {"r²SCAN at the core": "1 As + 3 Al at 2.00–2.06 Å, 0.0 μB", "r²SCAN in the perfect crystal": "1 As + 3 Al at 2.00–2.10 Å, 0.0 μB", "binding_eV": {"r²SCAN": 2.34, "HSE06": 2.3}}, "0": {"r²SCAN at the core": "3 Al + 1 As at 2.01–2.04 Å, 1.0 μB", "r²SCAN in the perfect crystal": "1 As + 3 Al at 2.05–2.06 Å, 1.0 μB", "binding_eV": {"r²SCAN": 1.82, "HSE06": 1.82}}, "−1": {"r²SCAN at the core": "3 Al + 1 As at 1.98–2.04 Å, 0.0 μB", "r²SCAN in the perfect crystal": "3 Al + 1 As at 2.02–2.08 Å, 0.0 μB", "binding_eV": {"r²SCAN": 1.42, "HSE06": 1.47}}, "−2": {"r²SCAN at the core": "not calculated", "r²SCAN in the perfect crystal": "3 Al + 1 As at 1.99–2.05 Å, 1.0 μB, and metastable, as freeing carriers to a band gains 0.21 eV"}, "−3": {"r²SCAN at the core": "changes the other dislocation's bonds, probably by passing carriers to it", "r²SCAN in the perfect crystal": "3 Al + 1 As at 1.96–2.09 Å, 0.0 μB, and metastable, as freeing carriers to a band gains 0.59 eV"}}, "charge_levels": {"about": "Transitions between the charges that count, in eV above the perfect crystal's valence edge, so with no shallow, hydrogen-like ones. HSE06 has only the charges that r²SCAN makes stable, or nearly so, in or near its gap, at the core or in the crystal. The core's are given only within the window in which the clean core stays neutral, as judged by the clean array's bands and by opening a bond to trap two carriers.", "r²SCAN": {"crystal's_gap": 1.81, "in_the_perfect_crystal": {"+1/0": 0.69, "0/−1": 1.14}, "window": [0.69, 1.4], "at_the_core": {"+1/0": 1.21}, "binding_eV_with_the_Fermi_level_at_the_window's_ends": [2.34, 1.56]}, "HSE06": {"crystal's_gap": 2.09, "in_the_perfect_crystal": {"+1/0": 1.01, "0/−1": 1.4}, "window": [0.86, 1.83], "at_the_core": {"+1/0": 1.49, "0/−1": 1.75}, "binding_eV_with_the_Fermi_level_at_the_window's_ends": [2.3, 1.47]}}, "by_place": {"about": "r²SCAN's binding at each unlike place that it relaxed, with the charge +1 there and in the perfect crystal. In the crystal the guest has changed places with a neighbour, so a place where it has kept its site is omitted, unless that is the best. Where the guest has left its site, x and y are its own, and the volume is that site's.", "columns": ["x from the core's middle (Å)", "y", "the clean site's volume (% over the crystal's)", "nearest atoms", "binding (eV)"], "rows": [[0.1, 2.9, 1.9, "1 As + 3 Al at 2.00–2.06 Å", 2.34], [-2.0, -0.4, 1.9, "1 As + 3 Al at 1.98–2.09 Å", 2.12], [2.2, -0.4, 0.9, "1 As + 3 Al at 1.98–2.10 Å", 2.03], [-1.9, -0.4, 0.9, "1 As + 3 Al at 2.06–2.09 Å", 1.72], [2.1, -0.4, 1.9, "1 As + 3 Al at 2.06–2.11 Å", 1.59], [-0.5, 1.0, 0.9, "1 Al + 2 As at 1.94–1.96 Å", 0.66], [0.6, 0.9, 1.9, "1 Al + 2 As at 1.93–1.96 Å", 0.59]]}, "structures_in_r²SCAN": {"about": "Of the main states. Atoms are given in Å from the guest, with z along the line, and at the core y normal to {111}. The crystal's nearest neighbours are 2.46 Å apart. A Löwdin charge depends on its basis, and suits only a comparison of the two places.", "clean_core": {"period_ang": 8.03, "in_8.03_ang_of_line": {"rings_of_3_4_5_or_7_atoms": {"5": 3}, "atoms_without_their_four_usual_neighbours": {"Al bonded to 1 Al and 3 As": 2}}, "shortest_and_longest_bonds_ang": {"Al–As": [2.41, 2.56], "Al–Al": [2.59, 2.59]}, "least_and_greatest_bond_angle_deg": [87, 128]}, "at_the_core": {"ang_from_the_core's_middle": 2.9, "side": "the extra half-plane's (compressed)", "clean_site's_Voronoi_volume_percent_over_the_crystal's": 1.9, "clean_site's_neighbours": {"Al": 1, "As": 3}, "electron's_potential_energy_at_the_clean_site_over_the_far_atoms'_eV": 0.93, "nearest_atoms": "1 As + 3 Al at 2.00–2.06 Å", "ang_off_its_site": 2.39, "host_atoms_that_moved_over_0.3_bonds": 1, "Lowdin_charge_e": -0.91, "moment_added_to_the_cell_muB": 0.0, "charge_correction_eV": 0.07, "shape": "The guest has left its site and is bonded to Al, as when it changes places with a neighbour. The clean site is the one that it has left.", "atoms": ["C 0.00 0.00 0.00", "As 0.03 -1.92 0.57", "Al -0.92 0.60 -1.72", "Al 1.94 0.64 -0.17", "Al -0.95 0.77 1.66", "As 3.36 -0.09 1.70", "As -3.29 -0.07 -1.86", "As 1.94 -3.27 -0.44", "As 0.03 0.10 3.84", "As -1.09 3.09 -2.01", "As -2.04 -3.27 0.21", "As 2.29 3.12 -0.18", "As -3.27 -0.07 2.08", "As -1.11 3.21 1.90", "As 0.03 0.00 -3.97", "As 3.33 -0.05 -2.19", "Al 0.06 -2.23 3.30"]}, "in_the_perfect_crystal": {"nearest_atoms": "1 As + 3 Al at 2.05–2.06 Å", "ang_off_its_site": 2.5, "host_atoms_that_moved_over_0.3_bonds": 1, "Lowdin_charge_e": -0.91, "moment_added_to_the_cell_muB": 1.0, "guest's_Hirshfeld_moment_muB": 0.11, "relaxation_volume_from_the_cell's_pressure_ang3": -22.9, "shape": "The guest has left its site and is bonded to Al, as when it changes places with a neighbour.", "atoms": ["C 0.00 0.00 0.00", "As 0.00 -2.05 0.00", "Al 1.95 0.66 0.00", "Al -0.97 0.66 -1.69", "Al -0.97 0.66 1.69", "As -1.13 3.15 -1.96", "As -1.13 3.15 1.97", "As 2.27 3.15 0.00", "As -3.38 -0.02 -1.97", "As 3.39 -0.02 -1.94", "As -3.38 -0.02 1.97", "As 3.39 -0.02 1.95", "As -0.01 -0.01 -3.92", "As -0.01 -0.02 3.92", "As 1.17 -3.26 -2.02", "As -2.33 -3.26 0.00", "As 1.17 -3.26 2.03"]}}, "run_times": ["r²SCAN relaxation of the host alone in the dipole's cell, with a search for lower electronic states, in our DFT code (576 atoms): 28 s on one H100.", "a search of a defect's sites and shapes, with the learned potential PET-MAD, 2 runs (576 atoms): 145 to 171 s each on 16 vCPUs (Intel Xeon).", "r²SCAN relaxation of the defect in the dipole's cell, with a search for lower electronic states, in our DFT code, 39 runs (576 atoms): 27 to 80 s each on one H100.", "relaxations with a learned potential, and not DFT, 11 runs (576 atoms): 2 to 10 s each on one shared H100.", "r²SCAN relaxation of the host after the guest has left, in the dipole's cell, with a search for lower electronic states, in our DFT code, 5 runs (576 atoms): 29 to 40 s each on one H100.", "HSE06 single point of the defect in the dipole's cell, with a search for lower electronic states, in our DFT code, 5 runs (576 atoms): 48 to 53 s each on one H100.", "HSE06 single point of the host alone in the dipole's cell, with a search for lower electronic states, in our DFT code (576 atoms): 48 s on one H100.", "r²SCAN relaxation of carriers that the clean core traps, in the dipole's cell, with a search for lower electronic states, in our DFT code, 2 runs (576 atoms): 27 to 141 s each on one H100.", "HSE06 single point of carriers that the clean core traps, in the dipole's cell, with a search for lower electronic states, in our DFT code (576 atoms): 49 s on one H100.", "dielectric-dependent r²SCAN hybrid single point of the defect in the dipole's cell, with a search for lower electronic states, in our DFT code (576 atoms): 70 s on one H100.", "dielectric-dependent r²SCAN hybrid single point of the host alone in the dipole's cell, with a search for lower electronic states, in our DFT code (576 atoms): 67 s on one H100.", "r²SCAN relaxation of the host alone in the perfect supercell, with a search for lower electronic states, in our DFT code (576 atoms): 24 s on one H100.", "r²SCAN relaxation of the defect in the perfect supercell, with a search for lower electronic states, in our DFT code, 17 runs (576 atoms): 27 to 76 s each on one H100.", "HSE06 single point of the defect in the perfect supercell, with a search for lower electronic states, in our DFT code, 4 runs (576 atoms): 46 to 54 s each on one H100.", "HSE06 single point of the host alone in the perfect supercell, with a search for lower electronic states, in our DFT code (576 atoms): 50 s on one H100.", "dielectric-dependent r²SCAN hybrid single point of the defect in the perfect supercell, with a search for lower electronic states, in our DFT code (576 atoms): 74 s on one H100.", "dielectric-dependent r²SCAN hybrid single point of the host alone in the perfect supercell, with a search for lower electronic states, in our DFT code (576 atoms): 72 s on one H100."]}